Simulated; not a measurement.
{"formula": "SrAlSiH", "space_group": "P3m1", "property": "relaxed structure and formation energy", "method": {"name": "r²SCAN", "program": "dft", "known_error": "On compounds other than oxides and halides in our tests, it missed measured formation enthalpies by 0.06 eV per atom and volumes by 1.6% on average. Its competing phases and elements may have used any of our builds. Put on one zero, their energies agreed within 0.13 meV per atom in nine of ten, but about one magnetic run in fifty ended in another state."}, "notes": ["A learned potential took the relaxation's first steps, and DFT finished it. No distortion of lower symmetry was looked for, except any that an order of spins or orbitals brings, so the crystal may be unstable against one.", "The hull is built from a list of measured and predicted phases of these elements, in the same method. Most of those were relaxed by a learned potential and then loosely by DFT, which in a few left the potential's cell as it was.", "The formation energy leaves out zero-point energy, which matters with so much hydrogen.", "The formation energy is relative to fcc Sr (ferromagnetic in r²SCAN, unlike the real metal; the moments lower that metal by about 8 meV per Sr atom), fcc Al, diamond Si and H₂ molecules.", "Our list of phases has no other structure of this formula, so none was compared."], "values": {"formation_energy_eV_per_atom": -0.525, "energy_above_hull_meV_per_atom": 0, "cohesive_energy_eV_per_atom": 3.62, "band_gap_eV": 0.9, "gap_is_direct": false, "least_direct_gap_eV": 1.49, "density_g_per_cm3": 3.12, "volume_Å3_per_atom": 19.15, "magnetic_order": "none", "dimensions_of_bonding": 3, "is_polar": true, "nearest_neighbours_Å": {"Al–H": 1.74, "Al–Si": 2.48, "Sr–H": 2.5}, "neighbours": {"Sr": "3 H at 2.50 Å, 3 Si at 3.30 Å and 3 Al at 3.34 Å [3 more Si at 3.67 Å]", "Al": "1 H at 1.74 Å, 3 Si at 2.48 Å and 3 Sr at 3.34 Å", "Si": "3 Al at 2.48 Å and 3 Sr at 3.30 Å [3 more Sr at 3.67 Å]", "H": "1 Al at 1.74 Å and 3 Sr at 2.50 Å [HAlSr₃ tetrahedron, angles 103 to 115°]"}, "lowest_mixture_of_other_formulas": [{"formula": "SrAl2Si2", "space_group": "P-3m1", "share_of_atoms": 0.625, "formation_energy_eV_per_atom": -0.357, "structure_is_from": "the Materials Project"}, {"formula": "SrH2", "space_group": "Pnma", "share_of_atoms": 0.375, "formation_energy_eV_per_atom": -0.661, "structure_is_from": "the Materials Project"}], "energy_above_that_mixture_meV_per_atom": -54}, "measured": ["The measured optical gap is 0.63 eV, at an unstated temperature, by optical absorption, taken here to be of the form with space group P3m1 (quoted by Brehm, arXiv:1711.04647, 2017).", "Measured: band gap 0.63 eV (powder, optical absorption)."], "structure": {"cell": {"a": 4.217, "c": 4.973}, "sites": [["Sr", "1a", 0, 0, 0], ["Al", "1b", "1/3", "2/3", 0.459], ["Si", "1c", "2/3", "1/3", 0.5534], ["H", "1b", "1/3", "2/3", 0.1099]], "relaxed_in": "r²SCAN", "before_relaxation": {"source": "a calculated one from the Materials Project", "space_group": "P3m1", "cell": {"a": 4.229, "c": 4.965}, "sites": [["Sr", "1a", 0, 0, 0], ["Al", "1b", "1/3", "2/3", 0.4602], ["Si", "1c", "2/3", "1/3", 0.5546], ["H", "1b", "1/3", "2/3", 0.1075]]}}, "notes_on_the_results": {"notes": ["Through its 3 H, Sr shares corners with 6 Sr (Sr–H–Sr 115°). That count leaves out Al and Si.", "The relaxed crystal is itself among the listed phases, one from the Materials Project, and the Materials Project or the COD lists a sample in its space group.", "No moments survive from a start with parallel spins.", "The band gap is indirect, from A to M. The least direct gap lies at M.", "At its size, the gap in r²SCAN is typically 20 to 40% too narrow, by our tests, and can be under half the real one."]}, "run_times": {"relaxation_and_ground_state": ["r²SCAN single point, 2 runs (4 atoms): 5 s (486 k-points) and 6 s (144 k-points, spin-polarised) on 4 vCPUs (AMD EPYC).", "r²SCAN relaxation (4 atoms, 288 k-points, 6 steps): 7 s on 4 vCPUs (AMD EPYC).", "r²SCAN single point with band energies, 2 runs (4 atoms, 448 k-points): 6 s (bands at 22 k-points) and 10 s (bands at 196 k-points) on 4 vCPUs (AMD EPYC).", "Together these used 2.3 vCPU-minutes."]}}